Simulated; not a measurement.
{"formula": "La3Ga4Ge4", "space_group": "Immm", "property": "Bader charges", "method": {"name": "r²SCAN, with Bader's analysis of the density", "program": "our DFT code", "known_error": "In our tests on over 100 crystals, our DFT code's and VASP's mean charges of an element differed by 0.01 e in the median, and by about 0.3 e at most, in perchlorates, where our DFT code's match a calculation with all the electrons."}, "notes": ["Sites are numbered by element in the order of the structure's list, and are given only where an element's atoms differ by 0.05 e or more.", "A Bader charge is not an oxidation state: in a salt it's usually smaller, and in an alloy it also counts how the atoms share the space.", "Our own script averages the atoms' charges, and gives any maximum of the density on a bond between two like atoms of a non-metal or metalloid to those atoms.", "Electrons between the atoms, as in an electride, count as an atom's unless the density has a maximum there."], "caution": "The crystal's structure or ground state is in some doubt; see the notes after the results.", "structure": {"cell": {"a": 4.186, "b": 4.469, "c": 26.609}, "sites": [["La", "2a", 0, 0, 0], ["La", "4j", 0.5, 0, 0.1434], ["Ga", "4i", 0, 0, 0.2475], ["Ga", "4j", 0.5, 0, 0.4036], ["Ge", "4i", 0, 0, 0.4523], ["Ge", "4j", 0.5, 0, 0.3083]], "relaxed_in": "r²SCAN", "starting_structure": "a calculated one from the Alexandria database"}, "values": {"mean_charges_e": {"La": 1.43, "Ga": -0.23, "Ge": -0.84}, "charges_of_unlike_sites_e": {"Ga1": 0.03, "Ga2": -0.5, "Ge1": -0.92, "Ge2": -0.76}, "mean_basin_volumes_Å3": {"La": 24.1, "Ga": 20.2, "Ge": 24.0}}, "ground_state": {"method": "r²SCAN", "program": "our DFT code", "energy_above_hull_meV_per_atom": 111, "magnetic_order": "none"}, "notes_on_the_results": {"notes": ["The remaining notes are on the crystal's structure and ground state.", "Another structure of this formula, one from Alexandria in space group P2/m, lies 100 meV per atom below the crystal."]}, "run_times": {"this_property": ["Our DFT code, r²SCAN single point with Bader charges (11 atoms, 392 k-points): 16 s on 16 vCPUs (Intel Xeon)."]}}